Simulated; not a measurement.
{"formula": "Ag2InGaO4", "space_group": "P-3m1", "property": "point defect", "of": {"defect": "In on Ga's site"}, "method": {"name": "HSE06 supercell at one k-point, with the atoms held where r²SCAN left them after a search in PBEsol, and corrected for its size", "program": "VASP 6.6.1, with our DFT code for the band gap and the permittivities, and pydefect 0.10.1 for the correction", "known_error": "This sort of defect wasn't checked systematically, but donors' levels deeper than 0.1 eV were 0.3 eV from measured ones on average, and anion vacancies' 0.5 eV."}, "notes": ["Charges from +2 to −2 were calculated, in a supercell of 96 atoms whose images lie 10.8 Å apart. There, at one mean-value k-point, away from Γ, VASP relaxed 14 defect structures with PBEsol, and then, with r²SCAN, the best at each charge that the defect held. A relaxation stops, often at its first step in the second functional, once it is predicted to gain under 4 meV more in the first or 8 meV in the second, and that gain is counted. One that runs out of steps may have up to 50 meV left. The size correction (after Kumagai and Oba) uses a static permittivity of 7.8 to 11.2 by axis.", "VASP then ran HSE06 on one of the defect's structures and on the perfect cell, with the atoms held. Those are the states that were stable in r²SCAN or might become so, and the hybrid hasn't tested any other charge. The valence-band top is the perfect cell's highest level, moved by r²SCAN's step from its k-point to the true top, and the gap of 1.8 eV is HSE06's by our DFT code.", "An electron that might trap itself beside it wasn't sought. Only the nearest neighbours are listed, so longer bonds may be left out.", "The remaining notes are on the crystal's structure and ground state.", "r²SCAN puts Cu's and Ag's filled d levels too high, so such a compound's gap is typically 0.8 to 1.5 eV too narrow, and can close."], "values": {"host_band_gap_eV": 1.75, "stable_charges": [0], "transition_levels": []}, "structure": {"cell": {"a": 3.129, "c": 12.581}, "sites": [["Ag", "2d", "1/3", "2/3", 0.2575], ["In", "1a", 0, 0, 0], ["Ga", "1b", 0, 0, 0.5], ["O", "2d", "1/3", "2/3", 0.0915], ["O", "2d", "1/3", "2/3", 0.4242]], "relaxed_in": "r²SCAN", "starting_structure": "a calculated one from the Open Quantum Materials Database"}, "ground_state": {"method": "r²SCAN", "program": "our DFT code", "energy_above_hull_meV_per_atom": 49, "magnetic_order": "none"}, "notes_on_the_results": {"notes": ["The defect is neutral at every Fermi level, with no level found in the gap. No positive state was found to be stable in the gap. No negative state was found to be stable in the gap.", "Counting from the valence-band top, the study from r²SCAN's energies, in the same gap, has no level in the gap.", "At a charge of 0, it has 6 O at 2.18 Å, where Ga had 6 O at 2.04 Å."]}, "run_times": {"this_property": ["Our DFT code, r²SCAN single point (8 atoms, 144 k-points): 5 s on 4 vCPUs (Intel Xeon 6975P-C).", "Our DFT code, HSE06 single point with band energies (8 atoms, 225 k-points, bands at 2 k-points): 49 s on 16 vCPUs (AMD EPYC).", "Our DFT code, r²SCAN single point with band energies (8 atoms, 225 k-points, bands at 4 k-points): 5 s on 4 vCPUs (Intel Xeon).", "Our DFT code, r²SCAN DFPT Γ-point phonons, permittivity and Born charges with their ground state (8 atoms, 225 k-points, further k-points of its own for the field's response): 2.6 min on 4 vCPUs (Intel Xeon Platinum 8488C).", "pydefect, finite-size charge corrections, 11 runs: 2 to 3 s each on 4 vCPUs, summing to 28 s.", "Its runs, timed or not, include those on the perfect crystal, and the semilocal search for the defect's structures."]}}